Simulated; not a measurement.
{"series": "dissociative adsorption, as the crystal changes (reaction: Si₃H₈(g) → SiH(SiH₃)₂* + H*; face: (001)-2×1; cover of the other sites: H; site: the two atoms of one dimer)", "what_changes": "the crystal", "about": "These values are gathered from the members' own records, and the series may have further members that aren't given here. A pair of members is compared in the methods that have both. The methods disagree on it if two put it in opposite orders, each by more than any stated margin, and it's otherwise too close to tell if one is within that margin. Signs are counted likewise. A percentage is null where the mean size is within the margin. Agreement between methods doesn't show that they're right.", "quantities": [{"quantity": "the barrier from the lowest earlier minimum on the surface to the saddle, in eV", "methods_and_checks": ["Plane-wave PAW DFT on slabs in the DFT code, with no zero-point terms. A learned potential proposed the structures, r²SCAN+rVV10 converged them, and any other method is a single point on those. This sort of step missed our check against measurements. Against 3 measured activation energies of hydrides' and HCl's sticking on Si(001) and Ge(001), with zero-point terms added and the lowest of our mechanisms for each, r²SCAN+rVV10 was off by 0.33 eV on average (98% of their mean size), and too low in each. On the same structures the error was 0.26 eV (77%) in HSE06-D3(BJ), 0.21 eV (62%) in rev-vdW-DF2, 0.19 eV (57%) in RPBE. An apparent activation energy of sticking is only a rough measure of the saddle's energy from the gas. RPBE has no dispersion term, so can put a state that dispersion binds, as it does a large adsorbed molecule, far too high. The methods' agreement is therefore also counted without it. A value “on a cluster” is a hybrid's on the slab, corrected to the named method on a cluster that is cut from it, and so isn't independent of that hybrid's."], "members": [{"member": "Ge, at the two atoms of one dimer (bare Ge and bare Ge)", "r²SCAN+rVV10": 0.51, "HSE06-D3(BJ)": 0.63, "rev-vdW-DF2": 0.62, "RPBE": 0.26, "ωB97M-V on a cluster": 0.8}, {"member": "Si, at the two atoms of one dimer (bare Si and bare Si)", "r²SCAN+rVV10": 0.25, "CCSD(T) on a cluster": 0.36, "HSE06-D3(BJ)": 0.31, "rev-vdW-DF2": 0.27, "RPBE": 0.17, "ωB97M-V on a cluster": 0.41}], "agreement": {"margin": 0.03, "all methods but RPBE and ωB97M-V on a cluster and CCSD(T) on a cluster": {"on_each_member's_sign": {"agree": 2, "disagree": 0}, "on_each_pair's_order": {"agree": 1, "disagree": 0}}, "all methods": {"on_each_member's_sign": {"agree": 2, "disagree": 0}, "on_each_pair's_order": {"agree": 1, "disagree": 0}}, "HSE06-D3(BJ) against r²SCAN+rVV10": {"on_each_member's_sign": {"agree": 2, "disagree": 0}, "on_each_pair's_order": {"agree": 1, "disagree": 0}, "mean_difference": 0.09, "mean_absolute_difference_as_percent_of_the_mean_size": 23.7, "mean_absolute_difference_in_changes_between_members_as_percent_of_their_mean_size": 23.1}, "rev-vdW-DF2 against r²SCAN+rVV10": {"on_each_member's_sign": {"agree": 2, "disagree": 0}, "on_each_pair's_order": {"agree": 1, "disagree": 0}, "mean_difference": 0.065, "mean_absolute_difference_as_percent_of_the_mean_size": 17.1, "mean_absolute_difference_in_changes_between_members_as_percent_of_their_mean_size": 34.6}, "RPBE against r²SCAN+rVV10": {"on_each_member's_sign": {"agree": 2, "disagree": 0}, "on_each_pair's_order": {"agree": 1, "disagree": 0}, "mean_difference": -0.165, "mean_absolute_difference_as_percent_of_the_mean_size": 43.4, "mean_absolute_difference_in_changes_between_members_as_percent_of_their_mean_size": 65.4}, "ωB97M-V on a cluster against r²SCAN+rVV10": {"on_each_member's_sign": {"agree": 2, "disagree": 0}, "on_each_pair's_order": {"agree": 1, "disagree": 0}, "mean_difference": 0.225, "mean_absolute_difference_as_percent_of_the_mean_size": 59.2, "mean_absolute_difference_in_changes_between_members_as_percent_of_their_mean_size": 50.0}}}, {"quantity": "the largest rise on the whole way from the reactants to the products, any desorption included, in eV", "methods_and_checks": ["Plane-wave PAW DFT on slabs in the DFT code, with no zero-point terms. A learned potential proposed the structures, r²SCAN+rVV10 converged them, and any other method is a single point on those. This sort of step missed our check against measurements. Against 3 measured activation energies of hydrides' and HCl's sticking on Si(001) and Ge(001), with zero-point terms added and the lowest of our mechanisms for each, r²SCAN+rVV10 was off by 0.33 eV on average (98% of their mean size), and too low in each. On the same structures the error was 0.26 eV (77%) in HSE06-D3(BJ), 0.21 eV (62%) in rev-vdW-DF2, 0.19 eV (57%) in RPBE. An apparent activation energy of sticking is only a rough measure of the saddle's energy from the gas. RPBE has no dispersion term, so can put a state that dispersion binds, as it does a large adsorbed molecule, far too high. The methods' agreement is therefore also counted without it. A value “on a cluster” is a hybrid's on the slab, corrected to the named method on a cluster that is cut from it, and so isn't independent of that hybrid's."], "members": [{"member": "Ge, at the two atoms of one dimer (bare Ge and bare Ge)", "r²SCAN+rVV10": 0.51, "HSE06-D3(BJ)": 0.63, "rev-vdW-DF2": 0.62, "RPBE": 0.66, "ωB97M-V on a cluster": 0.8}, {"member": "Si, at the two atoms of one dimer (bare Si and bare Si)", "r²SCAN+rVV10": 0.25, "CCSD(T) on a cluster": 0.36, "HSE06-D3(BJ)": 0.31, "rev-vdW-DF2": 0.27, "RPBE": 0.36, "ωB97M-V on a cluster": 0.41}], "agreement": {"margin": 0.03, "all methods but RPBE and ωB97M-V on a cluster and CCSD(T) on a cluster": {"on_each_member's_sign": {"agree": 2, "disagree": 0}, "on_each_pair's_order": {"agree": 1, "disagree": 0}}, "all methods": {"on_each_member's_sign": {"agree": 2, "disagree": 0}, "on_each_pair's_order": {"agree": 1, "disagree": 0}}, "HSE06-D3(BJ) against r²SCAN+rVV10": {"on_each_member's_sign": {"agree": 2, "disagree": 0}, "on_each_pair's_order": {"agree": 1, "disagree": 0}, "mean_difference": 0.09, "mean_absolute_difference_as_percent_of_the_mean_size": 23.7, "mean_absolute_difference_in_changes_between_members_as_percent_of_their_mean_size": 23.1}, "rev-vdW-DF2 against r²SCAN+rVV10": {"on_each_member's_sign": {"agree": 2, "disagree": 0}, "on_each_pair's_order": {"agree": 1, "disagree": 0}, "mean_difference": 0.065, "mean_absolute_difference_as_percent_of_the_mean_size": 17.1, "mean_absolute_difference_in_changes_between_members_as_percent_of_their_mean_size": 34.6}, "RPBE against r²SCAN+rVV10": {"on_each_member's_sign": {"agree": 2, "disagree": 0}, "on_each_pair's_order": {"agree": 1, "disagree": 0}, "mean_difference": 0.13, "mean_absolute_difference_as_percent_of_the_mean_size": 34.2, "mean_absolute_difference_in_changes_between_members_as_percent_of_their_mean_size": 15.4}, "ωB97M-V on a cluster against r²SCAN+rVV10": {"on_each_member's_sign": {"agree": 2, "disagree": 0}, "on_each_pair's_order": {"agree": 1, "disagree": 0}, "mean_difference": 0.225, "mean_absolute_difference_as_percent_of_the_mean_size": 59.2, "mean_absolute_difference_in_changes_between_members_as_percent_of_their_mean_size": 50.0}}}, {"quantity": "the saddle's energy from the gas, in eV", "methods_and_checks": ["Plane-wave PAW DFT on slabs in the DFT code, with no zero-point terms. A learned potential proposed the structures, r²SCAN+rVV10 converged them, and any other method is a single point on those. This sort of step missed our check against measurements. Against 3 measured activation energies of hydrides' and HCl's sticking on Si(001) and Ge(001), with zero-point terms added and the lowest of our mechanisms for each, r²SCAN+rVV10 was off by 0.33 eV on average (98% of their mean size), and too low in each. On the same structures the error was 0.26 eV (77%) in HSE06-D3(BJ), 0.21 eV (62%) in rev-vdW-DF2, 0.19 eV (57%) in RPBE. An apparent activation energy of sticking is only a rough measure of the saddle's energy from the gas. RPBE has no dispersion term, so can put a state that dispersion binds, as it does a large adsorbed molecule, far too high. The methods' agreement is therefore also counted without it. A value “on a cluster” is a hybrid's on the slab, corrected to the named method on a cluster that is cut from it, and so isn't independent of that hybrid's."], "members": [{"member": "Ge, at the two atoms of one dimer (bare Ge and bare Ge)", "r²SCAN+rVV10": -0.08, "HSE06-D3(BJ)": -0.22, "rev-vdW-DF2": 0.06, "RPBE": 0.66, "ωB97M-V on a cluster": 0.03}, {"member": "Si, at the two atoms of one dimer (bare Si and bare Si)", "r²SCAN+rVV10": -0.35, "CCSD(T) on a cluster": -0.28, "HSE06-D3(BJ)": -0.58, "rev-vdW-DF2": -0.31, "RPBE": 0.36, "ωB97M-V on a cluster": -0.36}], "agreement": {"margin": 0.03, "all methods but RPBE and ωB97M-V on a cluster and CCSD(T) on a cluster": {"on_each_member's_sign": {"agree": 1, "disagree": 1}, "on_each_pair's_order": {"agree": 1, "disagree": 0}}, "all methods": {"on_each_member's_sign": {"agree": 0, "disagree": 2}, "on_each_pair's_order": {"agree": 1, "disagree": 0}}, "HSE06-D3(BJ) against r²SCAN+rVV10": {"on_each_member's_sign": {"agree": 2, "disagree": 0}, "on_each_pair's_order": {"agree": 1, "disagree": 0}, "mean_difference": -0.185, "mean_absolute_difference_as_percent_of_the_mean_size": 86.0, "mean_absolute_difference_in_changes_between_members_as_percent_of_their_mean_size": 33.3}, "rev-vdW-DF2 against r²SCAN+rVV10": {"on_each_member's_sign": {"agree": 1, "disagree": 1}, "on_each_pair's_order": {"agree": 1, "disagree": 0}, "mean_difference": 0.09, "mean_absolute_difference_as_percent_of_the_mean_size": 41.9, "mean_absolute_difference_in_changes_between_members_as_percent_of_their_mean_size": 37.0}, "RPBE against r²SCAN+rVV10": {"on_each_member's_sign": {"agree": 0, "disagree": 2}, "on_each_pair's_order": {"agree": 1, "disagree": 0}, "mean_difference": 0.725, "mean_absolute_difference_as_percent_of_the_mean_size": 337.2, "mean_absolute_difference_in_changes_between_members_as_percent_of_their_mean_size": 11.1}, "ωB97M-V on a cluster against r²SCAN+rVV10": {"on_each_member's_sign": {"agree": 1, "disagree": 0, "too_close_to_tell": 1}, "on_each_pair's_order": {"agree": 1, "disagree": 0}, "mean_difference": 0.05, "mean_absolute_difference_as_percent_of_the_mean_size": 27.9, "mean_absolute_difference_in_changes_between_members_as_percent_of_their_mean_size": 44.4}}}, {"quantity": "the adsorption energy, in eV", "methods_and_checks": ["Plane-wave PAW DFT on slabs in the DFT code, with no zero-point terms. A learned potential proposed the structures, r²SCAN+rVV10 converged them, and any other method is a single point on those. This sort of step missed our check against measurements. Against 3 measured activation energies of hydrides' and HCl's sticking on Si(001) and Ge(001), with zero-point terms added and the lowest of our mechanisms for each, r²SCAN+rVV10 was off by 0.33 eV on average (98% of their mean size), and too low in each. On the same structures the error was 0.26 eV (77%) in HSE06-D3(BJ), 0.21 eV (62%) in rev-vdW-DF2, 0.19 eV (57%) in RPBE. An apparent activation energy of sticking is only a rough measure of the saddle's energy from the gas. RPBE has no dispersion term, so can put a state that dispersion binds, as it does a large adsorbed molecule, far too high. The methods' agreement is therefore also counted without it. A value “on a cluster” is a hybrid's on the slab, corrected to the named method on a cluster that is cut from it, and so isn't independent of that hybrid's."], "members": [{"member": "Ge, at the two atoms of one dimer (bare Ge and bare Ge)", "r²SCAN+rVV10": -0.59, "HSE06-D3(BJ)": -0.85, "rev-vdW-DF2": -0.56, "RPBE": 0.4, "ωB97M-V on a cluster": -0.77}, {"member": "Si, at the two atoms of one dimer (bare Si and bare Si)", "r²SCAN+rVV10": -0.6, "CCSD(T) on a cluster": -0.64, "HSE06-D3(BJ)": -0.89, "rev-vdW-DF2": -0.58, "RPBE": 0.19, "ωB97M-V on a cluster": -0.77}], "agreement": {"margin": 0.03, "all methods but RPBE and ωB97M-V on a cluster and CCSD(T) on a cluster": {"on_each_member's_sign": {"agree": 2, "disagree": 0}, "on_each_pair's_order": {"agree": 0, "disagree": 0, "too_close_to_tell": 1}}, "all methods": {"on_each_member's_sign": {"agree": 0, "disagree": 2}, "on_each_pair's_order": {"agree": 0, "disagree": 0, "too_close_to_tell": 1}}, "HSE06-D3(BJ) against r²SCAN+rVV10": {"on_each_member's_sign": {"agree": 2, "disagree": 0}, "on_each_pair's_order": {"agree": 0, "disagree": 0, "too_close_to_tell": 1}, "mean_difference": -0.275, "mean_absolute_difference_as_percent_of_the_mean_size": 46.2, "mean_absolute_difference_in_changes_between_members_as_percent_of_their_mean_size": null}, "rev-vdW-DF2 against r²SCAN+rVV10": {"on_each_member's_sign": {"agree": 2, "disagree": 0}, "on_each_pair's_order": {"agree": 0, "disagree": 0, "too_close_to_tell": 1}, "mean_difference": 0.025, "mean_absolute_difference_as_percent_of_the_mean_size": 4.2, "mean_absolute_difference_in_changes_between_members_as_percent_of_their_mean_size": null}, "RPBE against r²SCAN+rVV10": {"on_each_member's_sign": {"agree": 0, "disagree": 2}, "on_each_pair's_order": {"agree": 0, "disagree": 0, "too_close_to_tell": 1}, "mean_difference": 0.89, "mean_absolute_difference_as_percent_of_the_mean_size": 149.6, "mean_absolute_difference_in_changes_between_members_as_percent_of_their_mean_size": null}, "ωB97M-V on a cluster against r²SCAN+rVV10": {"on_each_member's_sign": {"agree": 2, "disagree": 0}, "on_each_pair's_order": {"agree": 0, "disagree": 0, "too_close_to_tell": 1}, "mean_difference": -0.175, "mean_absolute_difference_as_percent_of_the_mean_size": 29.4, "mean_absolute_difference_in_changes_between_members_as_percent_of_their_mean_size": null}}}, {"quantity": "the reaction energy, in eV", "methods_and_checks": ["Plane-wave PAW DFT on slabs in the DFT code, with no zero-point terms. A learned potential proposed the structures, r²SCAN+rVV10 converged them, and any other method is a single point on those. This sort of step missed our check against measurements. Against 3 measured activation energies of hydrides' and HCl's sticking on Si(001) and Ge(001), with zero-point terms added and the lowest of our mechanisms for each, r²SCAN+rVV10 was off by 0.33 eV on average (98% of their mean size), and too low in each. On the same structures the error was 0.26 eV (77%) in HSE06-D3(BJ), 0.21 eV (62%) in rev-vdW-DF2, 0.19 eV (57%) in RPBE. An apparent activation energy of sticking is only a rough measure of the saddle's energy from the gas. RPBE has no dispersion term, so can put a state that dispersion binds, as it does a large adsorbed molecule, far too high. The methods' agreement is therefore also counted without it. A value “on a cluster” is a hybrid's on the slab, corrected to the named method on a cluster that is cut from it, and so isn't independent of that hybrid's."], "members": [{"member": "Ge, at the two atoms of one dimer (bare Ge and bare Ge)", "r²SCAN+rVV10": -2.01, "HSE06-D3(BJ)": -2.23, "rev-vdW-DF2": -1.61, "RPBE": -0.86, "ωB97M-V on a cluster": -2.17}, {"member": "Si, at the two atoms of one dimer (bare Si and bare Si)", "r²SCAN+rVV10": -2.69, "CCSD(T) on a cluster": -2.78, "HSE06-D3(BJ)": -2.91, "rev-vdW-DF2": -2.49, "RPBE": -1.7, "ωB97M-V on a cluster": -2.81}], "agreement": {"margin": 0.03, "all methods but RPBE and ωB97M-V on a cluster and CCSD(T) on a cluster": {"on_each_member's_sign": {"agree": 2, "disagree": 0}, "on_each_pair's_order": {"agree": 1, "disagree": 0}}, "all methods": {"on_each_member's_sign": {"agree": 2, "disagree": 0}, "on_each_pair's_order": {"agree": 1, "disagree": 0}}, "HSE06-D3(BJ) against r²SCAN+rVV10": {"on_each_member's_sign": {"agree": 2, "disagree": 0}, "on_each_pair's_order": {"agree": 1, "disagree": 0}, "mean_difference": -0.22, "mean_absolute_difference_as_percent_of_the_mean_size": 9.4, "mean_absolute_difference_in_changes_between_members_as_percent_of_their_mean_size": 0.0}, "rev-vdW-DF2 against r²SCAN+rVV10": {"on_each_member's_sign": {"agree": 2, "disagree": 0}, "on_each_pair's_order": {"agree": 1, "disagree": 0}, "mean_difference": 0.3, "mean_absolute_difference_as_percent_of_the_mean_size": 12.8, "mean_absolute_difference_in_changes_between_members_as_percent_of_their_mean_size": 29.4}, "RPBE against r²SCAN+rVV10": {"on_each_member's_sign": {"agree": 2, "disagree": 0}, "on_each_pair's_order": {"agree": 1, "disagree": 0}, "mean_difference": 1.07, "mean_absolute_difference_as_percent_of_the_mean_size": 45.5, "mean_absolute_difference_in_changes_between_members_as_percent_of_their_mean_size": 23.5}, "ωB97M-V on a cluster against r²SCAN+rVV10": {"on_each_member's_sign": {"agree": 2, "disagree": 0}, "on_each_pair's_order": {"agree": 1, "disagree": 0}, "mean_difference": -0.14, "mean_absolute_difference_as_percent_of_the_mean_size": 6.0, "mean_absolute_difference_in_changes_between_members_as_percent_of_their_mean_size": 5.9}}}]}